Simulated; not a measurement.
{"material": "Pt(111) on Al₂SiO₅(001) (andalusite structure)", "family": "metal films on oxides and halides", "design": {"metal": "Pt(111)", "substrate": "Al2SiO5(001)"}, "interface": "Pt(111) on Al₂SiO₅(001) (andalusite structure)", "metal_structure": "fcc", "model": "A clean film on a clean face, at 0 K. It is strained to a common cell with at least six of its atoms to a layer, and never to a smaller one or a multiple of that, even where the two lattices match, so it usually meets the face at many different sites. The work of adhesion is the work to part them, or twice the metal's surface energy if that is less. The contact angle follows from it by the Young–Dupré equation.", "method": "r²SCAN+rVV10 with PAW at 450 eV, in the DFT code. The learned potential PET-MAD searched for the face's reconstruction and the film's placing, and DFT relaxed the lowest that it found, with the ceramic's lower half held and the film's outer layers rigid. There is no dipole correction. Each material's crystal and surface energy, and an insulator's band edges, were calculated once beforehand, and aren't among this design's timed runs.", "check_against_measurements": {"summary": "The work of adhesion was compared with published wetting, mostly read at second hand (Harding 1970, Ogino 1973, Li 1992, Gladkikh 2015, and others). Nearly all is of liquid drops, whose works were divided by 0.78, the median ratio of the liquids' measured tensions to the calculated surface energies. On 46 pairs, changes were 0.73 J/m² off, against 0.84 for predicting none, but changes of substrate alone were no better than predicting none, and Fe, Co and Ni on silica came out about 1 J/m² too low. So the least change is supported only for a change of metal. A single contact angle, fitted to all pairs, does better, at 0.60. Pairs that reacted in the laboratory were left out, though some are allowed here, such as Ti on MgO. The angle was not scored, and the height and the barrier are unchecked. Three pairs that were found later, on Y₂O₃ and BaTiO₃, were missed by 0.4 to 0.6 J/m², and leave those figures nearly as they are. Only 16 of the listed crystals were compared, so the rest are unchecked, as are films of Sb, Bi and compounds.", "properties": {"work of adhesion": {"bar": "missed, with an error in a change of 0.73 J/m² where at most 0.45 was allowed, and 73% of signs right where 80% were needed", "least_change_taken_as_resolved": "0.8 J/m²"}}, "failed": {"a work of adhesion's change between two substrates": "an error in a change of 0.68 J/m², against a bar of 0.45 and 0.60 for predicting no change"}}, "known_limit": "The work to part is the strained film's, while the metal's surface energy is the unstrained one. The contact angle, the cap on the work of adhesion and any interface energy therefore mix the two, and may be biased where the strain changes the film's area by over 5%, as it does in this cell. The size of that bias wasn't calculated.", "work_of_adhesion_J_per_m2": 0.98, "work_to_part_J_per_m2": 0.98, "work_to_part_before_sides_relax_J_per_m2": 1.37, "work_to_part_by_PET_MAD_J_per_m2": 0.65, "contact_angle_degrees": 122, "metal_surface_energy_J_per_m2": 2.1, "ceramic_surface_energy_mean_of_both_faces_J_per_m2": 1.87, "first_layer_above_highest_ceramic_atom_angstrom": 1.97, "first_layer_to_nearest_ceramic_atom": {"Pt–Al": {"least_angstrom": 2.51, "mean_angstrom": 3.51}, "Pt–O": {"least_angstrom": 2.06, "mean_angstrom": 2.99}, "Pt–Si": {"least_angstrom": 3.42, "mean_angstrom": 3.92}}, "in_the_top_angstrom_of_a_cell_of_the_bare_face": "2 O and 1 Al", "area_angstrom2": 122.4, "film_principal_strains": [0.0651, 0.0131], "angle_as_laid_between_film_shortest_in_plane_bond_and_face_shortest_repeat_degrees": 18.7, "k_mesh": [3, 2, 1], "electron_barrier_with_HSE06_edges_eV": 4.16, "ceramic_HSE06_gap_on_its_mesh_eV": 6.85, "barrier_range_over_the_middle_atoms_eV": 0.49, "barrier_definition": "The bulk's HSE06 conduction edge, lined up on the electrostatic potential at the slab's middle atoms, less the slab's r²SCAN+rVV10 Fermi level. The range is the span of those atoms' line-ups. That span is between single sites of a thin, relaxed slab, and isn't the mean's error. In 173 test designs the innermost atoms alone moved the mean by at most about 0.25 eV.", "bulk_HSE06_and_r2SCAN_edges_seconds_on_16_CPUs": 148, "crystals": ["Al₂SiO₅ is indexed in Pnnm, with a = 7.768 Å, b = 7.879 Å, c = 5.551 Å, as DFT relaxed it. It started from the Crystallography Open Database's entry 2101671, which PET-MAD relaxed first."], "structure_relaxed_by_PET_MAD": {"cell_angstrom": [[7.768, 0.0, 0.0], [0.0, 15.758, 0.0], [0.0, 0.0, 30.594]], "elements": ["Al", "Al", "O", "O", "O", "O", "Al", "Al", "Al", "Al", "Si", "Si", "Si", "Si", "O", "O", "O", "O", "O", "O", "O", "O", "O", "O", "O", "O", "O", "O", "O", "O", "Al", "Al", "Al", "Al", "O", "O", "O", "O", "Al", "Al", "Al", "Al", "Si", "Si", "Si", "Si", "O", "O", "O", "O", "O", "O", "O", "O", "O", "O", "O", "O", "O", "O", "O", "O", "Al", "Al", "Al", "Al", "O", "O", "O", "O", "Al", "Al", "Al", "Al", "Si", "Si", "Si", "Si", "O", "O", "O", "O", "O", "O", "O", "O", "O", "O", "O", "O", "O", "O", "O", "O", "Al", "Al", "Al", "Al", "O", "O", "O", "O", "Al", "Al", "Al", "Al", "Si", "Si", "Si", "Si", "O", "O", "O", "O", "O", "O", "O", "O", "O", "O", "O", "O", "O", "O", "O", "O", "Al", "Al", "Pt", "Pt", "Pt", "Pt", "Pt", "Pt", "Pt", "Pt", "Pt", "Pt", "Pt", "Pt", "Pt", "Pt", "Pt", "Pt", "Pt", "Pt", "Pt", "Pt", "Pt", "Pt", "Pt", "Pt", "Pt", "Pt", "Pt", "Pt", "Pt", "Pt", "Pt", "Pt", "Pt", "Pt", "Pt", "Pt", "Pt", "Pt", "Pt", "Pt", "Pt", "Pt", "Pt", "Pt", "Pt", "Pt", "Pt", "Pt", "Pt", "Pt", "Pt", "Pt", "Pt", "Pt", "Pt", "Pt", "Pt", "Pt", "Pt", "Pt", "Pt", "Pt", "Pt", "Pt", "Pt", "Pt", "Pt", "Pt"], "positions_angstrom": [[3.882, 3.94, 5.781], [3.882, 11.819, 5.781], [5.34, 4.949, 5.5], [5.34, 12.828, 5.5], [2.424, 2.93, 5.5], [2.424, 10.809, 5.5], [4.742, 1.068, 7.112], [4.742, 8.947, 7.112], [3.022, 6.811, 7.112], [3.022, 14.69, 7.112], [5.856, 5.852, 6.768], [5.856, 13.731, 6.768], [1.908, 2.027, 6.769], [1.908, 9.906, 6.769], [4.606, 2.804, 6.947], [4.606, 10.683, 6.947], [3.159, 5.075, 6.948], [3.159, 12.954, 6.948], [4.769, 7.152, 6.786], [4.769, 15.031, 6.786], [2.995, 0.728, 6.786], [2.995, 8.607, 6.786], [7.257, 6.596, 6.926], [7.257, 14.475, 6.926], [0.507, 1.283, 6.926], [0.507, 9.162, 6.926], [2.207, 2.88, 8.186], [2.207, 10.759, 8.186], [5.558, 5.0, 8.186], [5.558, 12.879, 8.186], [3.883, 3.939, 8.313], [3.883, 11.818, 8.313], [7.766, -0.0, 8.181], [7.766, 7.879, 8.181], [5.929, 0.99, 8.385], [5.929, 8.869, 8.385], [1.835, 6.888, 8.385], [1.835, 14.767, 8.385], [1.029, 2.822, 9.602], [1.029, 10.701, 9.602], [6.737, 5.057, 9.601], [6.737, 12.936, 9.601], [1.882, 5.896, 9.686], [1.882, 13.775, 9.686], [5.884, 1.982, 9.685], [5.884, 9.861, 9.685], [0.576, 1.08, 9.642], [0.576, 8.959, 9.642], [7.191, 6.799, 9.642], [7.191, 14.678, 9.642], [0.799, 4.712, 9.605], [0.799, 12.591, 9.605], [6.967, 3.167, 9.603], [6.967, 11.046, 9.603], [3.291, 5.039, 9.689], [3.291, 12.918, 9.689], [4.476, 2.84, 9.689], [4.476, 10.719, 9.689], [1.781, 6.835, 10.994], [1.781, 14.714, 10.994], [5.987, 1.044, 10.994], [5.987, 8.924, 10.994], [0.0, 0.0, 11.006], [0.0, 7.879, 11.006], [3.884, 3.94, 11.097], [3.884, 11.819, 11.097], [5.665, 4.984, 11.109], [5.665, 12.863, 11.109], [2.103, 2.895, 11.109], [2.103, 10.774, 11.109], [4.9, 1.107, 12.472], [4.905, 8.982, 12.473], [2.864, 6.772, 12.475], [2.864, 14.654, 12.47], [5.789, 5.905, 12.447], [5.789, 13.796, 12.428], [1.972, 1.965, 12.43], [1.982, 9.85, 12.442], [4.468, 2.864, 12.454], [4.474, 10.742, 12.453], [3.293, 5.013, 12.456], [3.3, 12.895, 12.451], [4.689, 7.093, 12.492], [4.687, 14.975, 12.478], [3.075, 0.787, 12.486], [3.08, 8.664, 12.494], [7.178, 6.788, 12.429], [7.181, 14.67, 12.426], [0.58, 1.091, 12.426], [0.592, 8.97, 12.431], [1.983, 2.934, 13.746], [2.029, 10.814, 13.766], [5.741, 4.956, 13.781], [5.772, 12.828, 13.745], [3.865, 3.928, 13.886], [3.891, 11.825, 13.88], [7.762, 0.002, 13.832], [7.77, 7.876, 13.832], [6.06, 1.065, 13.89], [6.086, 8.961, 13.882], [1.685, 6.8, 13.887], [1.694, 14.691, 13.878], [0.831, 2.859, 15.092], [0.942, 10.742, 15.175], [6.805, 5.032, 15.217], [6.912, 12.903, 15.098], [1.979, 5.888, 15.235], [2.053, 13.819, 15.24], [5.704, 1.934, 15.258], [5.779, 9.867, 15.229], [0.617, 1.123, 15.213], [0.685, 8.999, 15.214], [7.105, 6.775, 15.22], [7.127, 14.636, 15.211], [0.843, 4.666, 15.342], [0.932, 12.574, 15.355], [6.817, 3.186, 15.367], [6.911, 11.094, 15.333], [3.38, 5.163, 15.151], [3.451, 13.093, 15.131], [4.302, 2.655, 15.135], [4.376, 10.586, 15.147], [1.658, 6.916, 16.47], [1.742, 14.862, 16.465], [6.021, 0.913, 16.502], [6.126, 8.839, 16.451], [7.758, -0.005, 16.475], [7.784, 7.893, 16.46], [2.931, 2.275, 18.487], [8.091, 1.303, 18.58], [5.179, 0.41, 18.424], [3.519, 4.995, 18.501], [8.418, 3.988, 18.46], [5.655, 3.24, 18.509], [3.809, 7.78, 18.557], [1.208, 6.688, 18.504], [6.23, 5.885, 18.368], [4.101, 10.609, 18.485], [1.42, 9.694, 18.409], [6.366, 8.809, 18.51], [4.778, 13.296, 18.46], [1.948, 12.348, 18.493], [6.969, 11.559, 18.487], [2.532, 15.065, 18.413], [7.438, 14.248, 18.532], [4.574, 1.951, 20.68], [1.881, 0.974, 20.7], [6.845, 0.078, 20.693], [5.05, 4.735, 20.698], [2.272, 3.789, 20.679], [7.296, 2.866, 20.702], [5.491, 7.485, 20.676], [2.742, 6.558, 20.723], [7.787, 5.654, 20.649], [5.869, 10.287, 20.694], [3.108, 9.344, 20.68], [8.155, 8.405, 20.616], [6.34, 13.053, 20.713], [3.61, 12.151, 20.689], [0.851, 11.179, 20.69], [4.096, 14.974, 20.55], [1.36, 13.966, 20.691], [6.198, 1.623, 22.827], [3.456, 0.696, 22.827], [0.714, -0.231, 22.827], [6.655, 4.403, 22.827], [3.913, 3.476, 22.827], [1.171, 2.55, 22.827], [7.112, 7.184, 22.827], [4.37, 6.257, 22.827], [1.628, 5.33, 22.827], [7.569, 9.965, 22.827], [4.827, 9.038, 22.827], [2.085, 8.111, 22.827], [8.026, 12.746, 22.827], [5.284, 11.819, 22.827], [2.542, 10.892, 22.827], [5.741, 14.6, 22.827], [2.999, 13.673, 22.827], [2.847, 2.24, 25.094], [7.873, 1.314, 25.094], [5.132, 0.387, 25.094], [3.304, 5.021, 25.094], [8.33, 4.094, 25.094], [5.588, 3.167, 25.094], [3.761, 7.802, 25.094], [1.019, 6.875, 25.094], [6.046, 5.948, 25.094], [4.218, 10.583, 25.094], [1.476, 9.656, 25.094], [6.502, 8.729, 25.094], [4.675, 13.364, 25.094], [1.933, 12.437, 25.094], [6.959, 11.51, 25.094], [2.39, 15.218, 25.094], [7.416, 14.291, 25.094]]}, "structure_relaxed_by_DFT": {"cell_angstrom": [[7.768, 0.0, 0.0], [0.0, 15.758, 0.0], [0.0, 0.0, 30.594]], "elements": ["Al", "Al", "O", "O", "O", "O", "Al", "Al", "Al", "Al", "Si", "Si", "Si", "Si", "O", "O", "O", "O", "O", "O", "O", "O", "O", "O", "O", "O", "O", "O", "O", "O", "Al", "Al", "Al", "Al", "O", "O", "O", "O", "Al", "Al", "Al", "Al", "Si", "Si", "Si", "Si", "O", "O", "O", "O", "O", "O", "O", "O", "O", "O", "O", "O", "O", "O", "O", "O", "Al", "Al", "Al", "Al", "O", "O", "O", "O", "Al", "Al", "Al", "Al", "Si", "Si", "Si", "Si", "O", "O", "O", "O", "O", "O", "O", "O", "O", "O", "O", "O", "O", "O", "O", "O", "Al", "Al", "Al", "Al", "O", "O", "O", "O", "Al", "Al", "Al", "Al", "Si", "Si", "Si", "Si", "O", "O", "O", "O", "O", "O", "O", "O", "O", "O", "O", "O", "O", "O", "O", "O", "Al", "Al", "Pt", "Pt", "Pt", "Pt", "Pt", "Pt", "Pt", "Pt", "Pt", "Pt", "Pt", "Pt", "Pt", "Pt", "Pt", "Pt", "Pt", "Pt", "Pt", "Pt", "Pt", "Pt", "Pt", "Pt", "Pt", "Pt", "Pt", "Pt", "Pt", "Pt", "Pt", "Pt", "Pt", "Pt", "Pt", "Pt", "Pt", "Pt", "Pt", "Pt", "Pt", "Pt", "Pt", "Pt", "Pt", "Pt", "Pt", "Pt", "Pt", "Pt", "Pt", "Pt", "Pt", "Pt", "Pt", "Pt", "Pt", "Pt", "Pt", "Pt", "Pt", "Pt", "Pt", "Pt", "Pt", "Pt", "Pt", "Pt"], "positions_angstrom": [[3.882, 3.94, 5.781], [3.882, 11.819, 5.781], [5.34, 4.949, 5.5], [5.34, 12.828, 5.5], [2.424, 2.93, 5.5], [2.424, 10.809, 5.5], [4.742, 1.068, 7.112], [4.742, 8.947, 7.112], [3.022, 6.811, 7.112], [3.022, 14.69, 7.112], [5.856, 5.852, 6.768], [5.856, 13.731, 6.768], [1.908, 2.027, 6.769], [1.908, 9.906, 6.769], [4.606, 2.804, 6.947], [4.606, 10.683, 6.947], [3.159, 5.075, 6.948], [3.159, 12.954, 6.948], [4.769, 7.152, 6.786], [4.769, 15.031, 6.786], [2.995, 0.728, 6.786], [2.995, 8.607, 6.786], [7.257, 6.596, 6.926], [7.257, 14.475, 6.926], [0.507, 1.283, 6.926], [0.507, 9.162, 6.926], [2.207, 2.88, 8.186], [2.207, 10.759, 8.186], [5.558, 5.0, 8.186], [5.558, 12.879, 8.186], [3.883, 3.939, 8.313], [3.883, 11.818, 8.313], [7.766, -0.0, 8.181], [7.766, 7.879, 8.181], [5.929, 0.99, 8.385], [5.929, 8.869, 8.385], [1.835, 6.888, 8.385], [1.835, 14.767, 8.385], [1.029, 2.822, 9.602], [1.029, 10.701, 9.602], [6.737, 5.057, 9.601], [6.737, 12.936, 9.601], [1.882, 5.896, 9.686], [1.882, 13.775, 9.686], [5.884, 1.982, 9.685], [5.884, 9.861, 9.685], [0.576, 1.08, 9.642], [0.576, 8.959, 9.642], [7.191, 6.799, 9.642], [7.191, 14.678, 9.642], [0.799, 4.712, 9.605], [0.799, 12.591, 9.605], [6.967, 3.167, 9.603], [6.967, 11.046, 9.603], [3.291, 5.039, 9.689], [3.291, 12.918, 9.689], [4.476, 2.84, 9.689], [4.476, 10.719, 9.689], [1.781, 6.835, 10.994], [1.781, 14.714, 10.994], [5.987, 1.044, 10.994], [5.987, 8.924, 10.994], [0.0, 0.0, 11.006], [0.0, 7.879, 11.006], [3.884, 3.94, 11.097], [3.884, 11.819, 11.097], [5.665, 4.984, 11.109], [5.665, 12.863, 11.109], [2.103, 2.895, 11.109], [2.103, 10.774, 11.109], [4.9, 1.108, 12.469], [4.903, 8.985, 12.465], [2.869, 6.768, 12.465], [2.87, 14.649, 12.462], [5.788, 5.907, 12.439], [5.792, 13.794, 12.428], [1.976, 1.961, 12.427], [1.984, 9.845, 12.433], [4.464, 2.86, 12.453], [4.472, 10.74, 12.453], [3.298, 5.013, 12.457], [3.308, 12.896, 12.45], [4.689, 7.094, 12.494], [4.689, 14.975, 12.485], [3.08, 0.782, 12.481], [3.084, 8.659, 12.487], [7.179, 6.786, 12.426], [7.183, 14.668, 12.425], [0.583, 1.09, 12.426], [0.593, 8.968, 12.426], [1.997, 2.928, 13.748], [2.037, 10.81, 13.757], [5.736, 4.946, 13.766], [5.773, 12.824, 13.746], [3.868, 3.921, 13.882], [3.904, 11.826, 13.875], [7.765, -0.001, 13.826], [7.772, 7.876, 13.819], [6.061, 1.062, 13.886], [6.086, 8.963, 13.866], [1.693, 6.794, 13.871], [1.7, 14.685, 13.867], [0.839, 2.852, 15.085], [0.942, 10.734, 15.142], [6.82, 5.026, 15.166], [6.921, 12.902, 15.091], [1.988, 5.883, 15.213], [2.064, 13.814, 15.224], [5.707, 1.93, 15.253], [5.779, 9.863, 15.213], [0.616, 1.121, 15.199], [0.679, 8.994, 15.193], [7.109, 6.765, 15.193], [7.144, 14.632, 15.201], [0.849, 4.663, 15.324], [0.94, 12.568, 15.353], [6.824, 3.184, 15.368], [6.915, 11.088, 15.328], [3.39, 5.157, 15.157], [3.463, 13.089, 15.125], [4.306, 2.653, 15.137], [4.376, 10.585, 15.151], [1.649, 6.917, 16.44], [1.764, 14.871, 16.439], [6.027, 0.901, 16.494], [6.127, 8.82, 16.422], [7.779, -0.012, 16.468], [7.778, 7.883, 16.44], [2.992, 2.257, 18.452], [8.112, 1.317, 18.573], [5.175, 0.411, 18.392], [3.543, 5.005, 18.475], [8.491, 3.998, 18.466], [5.709, 3.252, 18.497], [3.826, 7.792, 18.564], [1.24, 6.706, 18.458], [6.256, 5.928, 18.397], [4.139, 10.61, 18.47], [1.424, 9.691, 18.418], [6.372, 8.839, 18.468], [4.783, 13.306, 18.436], [1.974, 12.356, 18.476], [6.988, 11.586, 18.475], [2.538, 15.062, 18.376], [7.427, 14.293, 18.536], [4.578, 1.957, 20.642], [1.9, 0.958, 20.658], [6.814, 0.105, 20.653], [5.054, 4.76, 20.663], [2.299, 3.766, 20.644], [7.293, 2.862, 20.664], [5.489, 7.478, 20.646], [2.714, 6.548, 20.692], [7.803, 5.634, 20.615], [5.873, 10.28, 20.659], [3.101, 9.36, 20.643], [8.153, 8.405, 20.586], [6.333, 13.066, 20.68], [3.615, 12.155, 20.66], [0.843, 11.198, 20.655], [4.096, 14.968, 20.53], [1.361, 13.977, 20.645], [6.172, 1.623, 22.762], [3.43, 0.696, 22.762], [0.688, -0.231, 22.762], [6.629, 4.404, 22.762], [3.887, 3.477, 22.762], [1.145, 2.55, 22.762], [7.086, 7.184, 22.762], [4.344, 6.257, 22.762], [1.602, 5.33, 22.762], [7.543, 9.965, 22.762], [4.801, 9.038, 22.762], [2.059, 8.111, 22.762], [8.0, 12.746, 22.762], [5.258, 11.819, 22.762], [2.516, 10.892, 22.762], [5.715, 14.6, 22.762], [2.973, 13.673, 22.762], [2.821, 2.241, 25.029], [7.847, 1.314, 25.029], [5.106, 0.387, 25.029], [3.278, 5.021, 25.029], [8.304, 4.094, 25.029], [5.562, 3.168, 25.029], [3.735, 7.802, 25.029], [0.993, 6.875, 25.029], [6.02, 5.948, 25.029], [4.192, 10.583, 25.029], [1.45, 9.656, 25.029], [6.476, 8.729, 25.029], [4.649, 13.364, 25.029], [1.907, 12.437, 25.029], [6.933, 11.51, 25.029], [2.364, 15.218, 25.029], [7.39, 14.291, 25.029]]}, "run_times": ["search of a film's placings with PET-MAD (196 atoms): 139 s on 16 vCPUs (AMD EPYC).", "r²SCAN+rVV10 relaxation of a slab, 5 runs (68 to 196 atoms): 65 to 401 s each on 16 vCPUs (AMD EPYC, Intel Xeon).", "r²SCAN+rVV10 levels of a slab (196 atoms): 140 s on 16 vCPUs (AMD EPYC)."]}